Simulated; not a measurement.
{"formula": "La4MgFe", "space_group": "F-43m", "property": "orbital make-up of the electronic states", "method": {"name": "r²SCAN, with Löwdin's projections of the states", "program": "our DFT code", "known_error": "In our tests on 61 crystals, our DFT code and VASP agreed within 0.05 eV on a centre and 1 point on a share nine times in ten, but another choice of orbitals often changes a share by 10 to 60% of itself, and typically moves a centre by 0.1 eV, or by 0.3 for an early metal's d and 0.7 for a metal's p."}, "notes": ["Our DFT code projects the states on free atoms' orbitals, made orthogonal by Löwdin's method, and our own script averages over energy, so counts and shares are approximate.", "A shell's centre is the mean energy of the middle 80% of its filled states, over all its element's atoms, and its marks are the means around their 10% and 90% points. Its count includes its share of the bonds, so a formally empty shell has one too.", "Energies are from the Fermi level, and states are counted down to −12 eV, or −17 for La 5d. A shell may have gaps between its marks, so its centre is a mean and needn't be a level. Weight in a distant band can pull a mark far out, and the centre too.", "Densities of states are of both spins, and are converged to about 5%, except beside narrow peaks and in dips. Those at the Fermi level are averaged over about 0.1 eV, so beside a steep edge they take in its tail.", "The rest of the states lies in shells that aren't named, such as most elements' outer s, or in no orbital, as between the atoms. Most metals' empty p shells aren't projected on, so their neighbours' counts and shares take in part of that weight.", "The d shell of La is wide enough to take in part of the neighbours' states, so its weight in the filled states and at the Fermi level can be too high.", "The f shell of La is empty in the free atom, so its count is mixed in from other states, and its weight in the filled states and at the Fermi level depends much on the projection.", "The remaining notes are on the crystal's structure and ground state.", "r²SCAN puts the magnetic metals Cr, Fe and Co too low in energy beside many of their compounds, so one that has been made can seem unstable, most of all where that element is among its competing phases.", "r²SCAN can give a metal moments that are too large, or that the real one lacks, and can choose the wrong order."], "caution": "The crystal's structure or ground state is in some doubt; see the notes after the results.", "structure": {"cell": {"a": 14.371}, "sites": [["La", "16e", 0.0956, 0.0956, 0.0956], ["La", "24f", 0.3087, 0, 0], ["La", "24g", 0.5614, 0.25, 0.25], ["Mg", "16e", 0.3272, 0.3272, 0.3272], ["Fe", "16e", 0.8858, 0.8858, 0.8858]], "relaxed_in": "r²SCAN", "starting_structure": "a guess, made by putting other elements into another crystal's structure, and relaxing or resizing it with learned potentials"}, "values": {"filled_shells": {"La 5d": {"electrons_per_atom": 2.4, "centre_eV": -1.15, "lower_mark_eV": -2.7, "upper_mark_eV": -0.2}, "La 4f": {"electrons_per_atom": 0.1, "centre_eV": -0.85, "lower_mark_eV": -2.5, "upper_mark_eV": -0.1}, "Fe 3d": {"electrons_per_atom": 6.7, "centre_eV": -2.16, "lower_mark_eV": -3.0, "upper_mark_eV": -0.5}}, "states_at_the_fermi_level_per_eV_per_atom": 1.1, "mean_states_per_eV_per_atom_in_ranges_from_the_fermi_level": {"−1.5 to 0 eV": 1.27, "−0.3 to 0 eV": 1.16, "0 to 0.3 eV": 0.99, "0 to 1.5 eV": 1.45}, "shares_at_the_fermi_level_percent": {"La 5d": 65, "Fe 3d": 13, "La 4f": 6, "the rest": 16}, "states_at_the_fermi_level_per_eV_per_atom_of_its_element": {"La 5d": 1.06, "La 4f": 0.098, "Fe 3d": 0.87}}, "ground_state": {"method": "r²SCAN", "program": "our DFT code", "energy_above_hull_meV_per_atom": 101, "magnetic_order": "antiferromagnetic"}, "notes_on_the_results": {"notes": ["Within 1.5 eV of the Fermi level the density of states, per eV and atom and averaged over about 0.1 eV, is highest (2.26) at the upper end of that range. Within 1.5 eV of the Fermi level it is lowest (0.95) at +0.15 eV.", "The remaining notes are on the crystal's structure and ground state.", "In its magnetic order, a distortion strains the crystal by up to 0.2% and shifts atoms by up to 0.04 Å, which is averaged out in the structure that is given."]}, "run_times": {"this_property": ["Our DFT code, r²SCAN single point with density of states (24 atoms, 5×5×5 k-mesh, 9×9×9 k-mesh for the density of states, spin-polarised): 27 min on 16 vCPUs (Intel Xeon)."]}}